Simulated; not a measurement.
{"formula": "Ag3Pd3Se8", "space_group": "R-3m", "property": "plasma frequency and Fermi velocity", "method": {"name": "r²SCAN", "program": "The DFT code and BoltzTraP2 26.3.1", "known_error": "In our tests on 28 metals, its plasma frequencies missed the measured ones by 13% in the median and were mostly too high, most of all in the magnets Fe and FeSn, at 1.7 and 2.6 times the measured."}, "notes": ["BoltzTraP2 interpolated the bands from 489 irreducible k-points. The sums over the Fermi surface are at 300 K, without spin–orbit coupling. The plasma frequency is Drude's, unscreened. All electrons are taken to have one mean free path λ, which isn't calculated. Correlations that make electrons heavier are left out."], "values": {"plasma_frequency_eV": 2.59, "rms_fermi_velocity_1e5_m_per_s": 2.93, "resistivity_times_mean_free_path_1e-16_ohm_m2": 25.7, "lowest_plasma_frequency_eV": 2.54, "highest_plasma_frequency_eV": 2.68, "resistivity_times_mean_free_path_along_best_axis_1e-16_ohm_m2": 23.8, "resistivity_times_mean_free_path_along_worst_axis_1e-16_ohm_m2": 26.7}, "structure": {"cell": {"a": 7.646, "c": 18.784}, "sites": [["Ag", "3a", 0, 0, 0], ["Ag", "6c", 0, 0, 0.3764], ["Pd", "9d", 0.5, 0, 0.5], ["Se", "6c", 0, 0, 0.2358], ["Se", "18h", 0.1514, 0.8486, 0.093]], "relaxed_in": "r²SCAN", "starting_structure": "a calculated one from the Alexandria database"}, "ground_state": {"method": "r²SCAN", "program": "dft", "energy_above_hull_meV_per_atom": 75, "magnetic_order": "none"}, "notes_on_the_results": {"notes": ["The plasma frequency is 2.54 eV in the ab plane and 2.68 along c, with a root mean square of 2.59. On their own k-mesh, these sums have 0.68 states per eV and atom at the Fermi level.", "The resistivity times λ is 26.7 × 10⁻¹⁶ Ω m² in the ab plane and 23.8 along c, with a harmonic mean of 25.7."]}, "run_times": {"this_property": ["r²SCAN single point with band energies, 7 runs (14 atoms, 5×5×5 k-mesh): from 15 s (bands at 32 k-points) to 76 s (bands at 489 k-points) on 16 vCPUs, summing to 4.4 min.", "BoltzTraP2, band interpolation and Boltzmann transport, 4 runs (14 atoms, 8 bands): from 2 s (32 irreducible k-points) to 4 s (489 irreducible k-points) on 4 vCPUs (AMD EPYC), summing to 11 s.", "Together these used 71 vCPU-minutes."]}}